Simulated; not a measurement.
{"formula": "KYGeS4", "space_group": "P2_1", "property": "second-order optical susceptibility", "method": {"name": "r²SCAN perturbation theory to third order, for the electrons at low frequency with the ions held, on the structure from r²SCAN+rVV10", "program": "The DFT code, with our own scripts for the figures over directions", "known_error": "In our tests on 17 crystals with gaps over 1.5 eV in r²SCAN, a main entry was typically 15% from the one measured with infrared light and at worst 3 times it, in NaNO₂, and small entries were far rougher."}, "notes": ["The response has local fields but no excitons, and keeps r²SCAN's own gap, which is about 2.8 eV on its k-mesh, though a mesh can miss the band edges.", "d is half of χ⁽²⁾, in Voigt's notation with x along a, y along b and z normal to both. Symmetry, and Kleinman's at low frequency, gives the entries that aren't listed, and all change sign in the inverted crystal.", "A powder's d is Kurtz and Perry's root mean square over orientations, which ignores phase matching. The largest d is a size, without its sign.", "The remaining notes are on the crystal's structure and ground state.", "The gap in r²SCAN+rVV10 is typically 20 to 30% too narrow, by our tests."], "structure": {"cell": {"a": 6.462, "b": 6.639, "c": 8.515, "beta": 107.81}, "sites": [["K", "2a", 0.2393, 0, 0.4375], ["Y", "2a", 0.2698, 0.0158, 0.9476], ["Ge", "2a", 0.2782, 0.4812, 0.1777], ["S", "2a", 0.0667, 0.4173, 0.9247], ["S", "2a", 0.0764, 0.4787, 0.3411], ["S", "2a", 0.4717, 0.7417, 0.7773], ["S", "2a", 0.4859, 0.752, 0.2057]], "relaxed_in": "r²SCAN+rVV10", "starting_structure": "a calculated one from the Materials Project"}, "values": {"powder_d_pm_per_V": 4.08, "largest_d_with_pump_and_harmonic_polarised_alike_pm_per_V": 9.66, "light_polarised_for_that_d": "along b", "d_pm_per_V": {"d22": 9.66, "d23": -2.53, "d16": -2.06, "d14": 0.4}, "refractive_indices_for_light_polarised": {"at θ = 3° from z and φ = 0° from x": 1.95, "along b": 2.19, "at θ = 87° from z and φ = 180° from x": 2.24}, "miller_ratio_pm_per_V": 0.092}, "ground_state": {"method": "r²SCAN+rVV10", "program": "dft", "energy_above_hull_meV_per_atom": 0, "magnetic_order": "none"}, "notes_on_the_results": {"notes": ["Miller's ratio is the powder's d over the cube of the mean linear susceptibility. The run bounds its own numerical error at 0.01 pm/V in an entry of d."]}, "run_times": {"this_property": ["r²SCAN DFPT Raman tensors and χ⁽²⁾ with their ground state (14 atoms, 48 k-points, further k-points of its own for the field's response): 3.2 min on 16 vCPUs (AMD EPYC)."]}}